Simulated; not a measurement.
{"formula": "NiSn", "space_group": "P6_3/mmc", "property": "orbital make-up of the electronic states", "method": {"name": "r²SCAN, with Löwdin's projections of the states", "program": "our DFT code", "known_error": "In our tests on 61 crystals, our DFT code and VASP agreed within 0.05 eV on a centre and 1 point on a share nine times in ten, but another choice of orbitals often changes a share by 10 to 60% of itself, and typically moves a centre by 0.1 eV, or by 0.3 for an early metal's d and 0.7 for a metal's p."}, "notes": ["Our DFT code projects the states on free atoms' orbitals, made orthogonal by Löwdin's method, and our own script averages over energy, so counts and shares are approximate.", "A shell's centre is the mean energy of the middle 80% of its filled states, over all its element's atoms, and its marks are the means around their 10% and 90% points. Its count includes its share of the bonds, so a formally empty shell has one too.", "Energies are from the Fermi level, and states are counted down to −12 eV, or −17 for Sn 5s and Sn 5p. A shell may have gaps between its marks, so its centre is a mean and needn't be a level. Weight in a distant band can pull a mark far out, and the centre too.", "Densities of states are of both spins, and are converged to about 5%, except beside narrow peaks and in dips. Those at the Fermi level are averaged over about 0.1 eV, so beside a steep edge they take in its tail.", "The rest of the states lies in shells that aren't named, such as most elements' outer s, or in no orbital, as between the atoms. Most metals' empty p shells aren't projected on, so their neighbours' counts and shares take in part of that weight.", "These states are calculated without spin–orbit coupling, which would split Sn 5p."], "values": {"filled_shells": {"Ni 3d": {"electrons_per_atom": 8.9, "centre_eV": -2.01, "lower_mark_eV": -3.3, "upper_mark_eV": -1.0}, "Sn 5s": {"electrons_per_atom": 1.5, "centre_eV": -7.44, "lower_mark_eV": -10.0, "upper_mark_eV": -3.0}, "Sn 5p": {"electrons_per_atom": 2.7, "centre_eV": -3.36, "lower_mark_eV": -7.4, "upper_mark_eV": -0.8}}, "states_at_the_fermi_level_per_eV_per_atom": 0.48, "mean_states_per_eV_per_atom_in_ranges_from_the_fermi_level": {"−1.5 to 0 eV": 0.93, "−0.3 to 0 eV": 0.51, "0 to 0.3 eV": 0.46, "0 to 1.5 eV": 0.36}, "shares_at_the_fermi_level_percent": {"Ni 3d": 49, "Sn 5p": 40, "Sn 5s": 5, "the rest": 6}, "states_at_the_fermi_level_per_eV_per_atom_of_its_element": {"Ni 3d": 0.47, "Sn 5s": 0.052, "Sn 5p": 0.38}}, "structure": {"cell": {"a": 3.948, "c": 5.038}, "sites": [["Ni", "2a", 0, 0, 0], ["Sn", "2c", "1/3", "2/3", 0.25]], "relaxed_in": "r²SCAN", "starting_structure": "a calculated one from the Open Quantum Materials Database"}, "ground_state": {"method": "r²SCAN", "program": "our DFT code", "energy_above_hull_meV_per_atom": 0, "magnetic_order": "none"}, "notes_on_the_results": {"notes": ["Within 1.5 eV of the Fermi level the density of states, per eV and atom and averaged over about 0.1 eV, is highest (2.20) at −1.15 eV. It stays above half of that from −2.58 to −1.02 eV, which reaches beyond those 1.5 eV. Within 1.5 eV of the Fermi level it is lowest (0.28) at +1.20 eV."]}, "run_times": {"this_property": ["Our DFT code, r²SCAN single point with density of states (4 atoms, 700 k-points, 4,693-point k-mesh for the density of states): 14 s on 4 vCPUs (AMD EPYC)."]}}